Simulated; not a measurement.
{"formula": "Bi2Si2O7", "space_group": "C2/m", "property": "electronic permittivity and Born charges", "method": {"name": "HSE06 perturbation theory, with the ions held, on the structure from r²SCAN", "program": "dft", "known_error": "In our tests of HSE06 on 19 crystals without moments, the electronic permittivity was typically 2% from the measured one, and at worst 35% too low."}, "notes": ["Those differ slightly, which adds to the error of any difference between the runs, and can by itself fail a check.", "The indices and the reflectance, at normal incidence, hold well below the gap and above the vibrations, and the polarisability is by Clausius and Mossotti's relation. A single permittivity is a mean over directions, and the single index and the reflectance follow from the mean electronic permittivity. The principal indices are listed lowest first, and the birefringence is their spread.", "Tensors have x along a and y in the plane of a and b, and a Born tensor is that of the atom at its site's listed position, with a row for each direction of the field. An element's sites are numbered in the structure's order.", "The structure's stability wasn't tested in HSE06.", "The values leave out spin–orbit coupling.", "The remaining notes are on the crystal's structure and ground state.", "With spin–orbit coupling a gap in r²SCAN is usually too narrow, so it needn't be nearer the real one than the gap without."], "caution": "Some of these results are doubtful; see the notes after them.", "values": {"electronic_permittivity": 3.82, "refractive_index": 1.95, "principal_refractive_indices": [1.873, 1.972, 2.012], "birefringence": 0.139, "reflectance_below_the_gap": 0.104, "electronic_polarisability_Å3_per_formula_unit": 17.6, "electronic_permittivity_tensor": [[4.05, 0, 0.03], [0, 3.89, 0], [0.03, 0, 3.51]], "born_charges_e": [{"site": "Bi", "mean": 4.46, "tensor": [[5.32, 0, -0.03], [0, 4.62, 0], [0.09, 0, 3.43]]}, {"site": "Si", "mean": 3.76, "tensor": [[3.53, 0, 0.09], [0, 3.57, 0], [-0.09, 0, 4.18]]}, {"site": "O1", "mean": -2.27, "tensor": [[-3.89, 0, 0.66], [0, -1.34, 0], [0.66, 0, -1.57]]}, {"site": "O2", "mean": -2.43, "tensor": [[-1.68, 0, -0.99], [0, -2.79, 0], [-0.95, 0, -2.8]]}, {"site": "O3", "mean": -2.33, "tensor": [[-2.61, 0.05, 0.3], [0.35, -2.37, 1.02], [0.31, 1.03, -2.01]]}]}, "structure": {"cell": {"a": 7.093, "b": 9.271, "c": 4.714, "beta": 99.98}, "sites": [["Bi", "4g", 0, 0.306, 0], ["Si", "4i", 0.2185, 0, 0.4285], ["O", "2c", 0, 0, 0.5], ["O", "4i", 0.3692, 0, 0.7355], ["O", "8j", 0.2503, 0.1455, 0.251]], "relaxed_in": "r²SCAN", "starting_structure": "a calculated one, made by putting other elements into a structure from the Materials Project or the Crystallography Open Database and relaxing it with the learned potential PET-OMat"}, "ground_state": {"method": "r²SCAN", "program": "dft", "energy_above_hull_meV_per_atom": 53, "magnetic_order": "none"}, "notes_on_the_results": {"notes": ["The field's k-mesh was a little too coarse. So HSE06's response is corrected by two thirds of the change that r²SCAN shows from that mesh to a converged one, since HSE06's electronic permittivity changed by about that share in our tests. Uncorrected, the mean electronic permittivity is 3.79.", "The remaining notes are on the crystal's structure and ground state.", "Without spin–orbit coupling, a wide gap in r²SCAN of an oxide of Bi is typically within about 10% of the measured edge of absorption."]}, "run_times": {"this_property": ["HSE06 single point (11 atoms, 30 k-points): 10 s on 16 vCPUs (AMD EPYC).", "HSE06 DFPT permittivity and Born charges with their ground state (11 atoms, 30 k-points): 7.8 min on 16 vCPUs (AMD EPYC).", "r²SCAN DFPT permittivity and Born charges with their ground state (11 atoms, 30 k-points): 77 s on 4 vCPUs (AMD EPYC).", "r²SCAN DFPT permittivity and Born charges with their ground state (11 atoms, 96 k-points, further k-points of its own for the field's response): 9 s on 16 vCPUs (AMD EPYC).", "Together these used 2.3 vCPU-hours."]}}